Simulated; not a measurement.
{"formula": "Ag3NbSe2S2", "space_group": "Cmm2", "property": "point defect", "of": {"defect": "W on Nb's site"}, "method": {"name": "DD-RSH-CAM supercell at one k-point, with the atoms held where r²SCAN+rVV10 left them after a search in PBEsol, and corrected for its size", "program": "VASP 6.6.1, with our DFT code for the band gap and the permittivities, and pydefect 0.10.1 for the correction", "known_error": "Seventeen donors' levels were 0.19 eV from measured ones on average, but the six deeper than 0.1 eV were 0.4 off and the worst 1.7."}, "notes": ["Charges from +1 to −1 were calculated, in a supercell of 48 atoms whose images lie 10.7 Å apart. There, at one mean-value k-point, away from Γ, VASP relaxed eleven defect structures with PBEsol, and then, with r²SCAN+rVV10, the best at each charge that the defect held. A relaxation stops, often at its first step in the second functional, once it is predicted to gain under 4 meV more in the first or 8 meV in the second, and that gain is counted. One that runs out of steps may have up to 50 meV left. The size correction (after Kumagai and Oba) uses a static permittivity of 5.5 to 5.7 by axis.", "Where W has a partly filled d or f shell, its levels are less sure, since its structures and spins come from semilocal functionals, and a hybrid too can misplace such a shell.", "Each charge's spin was chosen at a k-point that splits degenerate levels, and in PBEsol unless another came close there, so a higher one may be the true one. Only the nearest neighbours are listed, so longer bonds may be left out.", "Spin–orbit coupling is left out, though it is strong in the 5d shell of W, so any level or spin that involves that shell is less sure.", "The remaining notes are on the crystal's structure and ground state.", "r²SCAN+rVV10 puts Cu's and Ag's filled d levels too high, so such a compound's gap is typically 0.6 to 1.1 eV too narrow, and can close."], "structure": {"cell": {"a": 8.347, "b": 8.773, "c": 6.051}, "sites": [["Ag", "2a", 0, 0, 0], ["Ag", "4c", 0.25, 0.25, 0.4981], ["Nb", "2a", 0, 0, 0.4995], ["Se", "4d", 0.2452, 0, 0.7348], ["S", "4e", 0, 0.2163, 0.2748]], "relaxed_in": "r²SCAN+rVV10", "starting_structure": "a calculated one from the Open Quantum Materials Database"}, "values": {"host_band_gap_eV": 2.98, "stable_charges": [1, 0, -1], "transition_levels": [{"charges": "+1/0", "above_valence_band_eV": 1.24, "below_conduction_band_eV": 1.73}, {"charges": "0/-1", "above_valence_band_eV": 2.46, "below_conduction_band_eV": 0.52}]}, "ground_state": {"method": "r²SCAN+rVV10", "program": "our DFT code", "energy_above_hull_meV_per_atom": 60, "magnetic_order": "none"}, "notes_on_the_results": {"notes": ["VASP then ran DD-RSH-CAM on three of the defect's structures and on the perfect cell, with the atoms held. Those are the states that were stable in r²SCAN or might become so, with any other spin that lay lowest in PBEsol but that neither of the two could hold, and the hybrid hasn't tested any other charge. The valence-band top is the perfect cell's highest level, moved by r²SCAN's step from its k-point to the true top, and the gap of 3.0 eV is DD-RSH-CAM's by our DFT code. DD-RSH-CAM's share of exact exchange falls from 100% at short range to 19% at long range, which is the inverse of the crystal's electronic permittivity, and is half way between at 0.4 Å. Where a band edge is made of d levels whose shell isn't full, DD-RSH-CAM's gap can be far too wide: by 1 to 3 eV in the monoxides from MnO to NiO (Liu et al., 2020, J. Phys.: Condens. Matter 32, 015502). In our tests it is 0.7 eV too wide in TiO₂, whose shell is empty, and in LiCoO₂, whose cobalt has no moment, it is 6.5 eV where HSE06 gives 4.2.", "As the Fermi level rises through the gap, the defect's charge goes from +1 to 0, then −1. (+1/0) lies 1.24 eV above the valence-band top and 1.73 eV below the conduction-band bottom. (0/−1) lies 2.46 eV above the valence-band top and 0.52 eV below the conduction-band bottom.", "Counting from the valence-band top, the study from r²SCAN+rVV10's energies, in HSE06's gap of 2.3 eV, has (+1/0) at 1.09 eV; (0/−1) at 2.02 eV. That puts (+1/0) 1.19 eV and (0/−1) 0.26 eV below HSE06's conduction-band bottom.", "At a charge of +1, it has 2 S at 2.27 Å and 2 Se at 2.43 Å, where Nb had 2 S at 2.33 Å and 2 Se at 2.49 Å. At a charge of 0, with one unpaired electron and 92% of the atoms' spin on one W, it has 2 S at 2.30 Å and 2 Se at 2.46 Å, where Nb had 2 S at 2.33 Å and 2 Se at 2.49 Å. At a charge of −1, with two unpaired electrons and 90% of the atoms' spin on one W, it has 2 S at 2.33 Å and 2 Se at 2.50 Å, where Nb had 2 S at 2.33 Å and 2 Se at 2.49 Å."]}, "run_times": {"this_property": ["Our DFT code, r²SCAN DFPT permittivity and Born charges with their ground state (8 atoms, 105 k-points, further k-points of its own for the field's response): 22 s on 16 vCPUs (AMD EPYC).", "Our DFT code, RPA@r²SCAN dielectric matrix at one q-point with its ground state (8 atoms, 2 k-points, 924 empty bands, 150 eV screening cutoff): 9 s on 16 vCPUs (AMD EPYC).", "Our DFT code, DD-RSH-CAM single point (8 atoms, 54 k-points): 78 s on 16 vCPUs (Intel Xeon).", "Our DFT code, DD-RSH-CAM's screened stand-in single point with band energies (8 atoms, 54 k-points, bands at 4 k-points): 62 s on 16 vCPUs (AMD EPYC).", "Our DFT code, r²SCAN single point, 2 runs (8 atoms): 8 s (48 k-points) and 15 s (180 k-points) on 4 vCPUs (AMD EPYC).", "Our DFT code, r²SCAN single point with band energies, 3 runs (8 atoms, 48 k-points): from 15 s (bands at 7 k-points) to 20 s (bands at 70 k-points) on 4 vCPUs (AMD EPYC), summing to 52 s.", "Our DFT code, HSE06 single point with band energies (8 atoms, 54 k-points, bands at 4 k-points): 70 s on 16 vCPUs (AMD EPYC).", "Our DFT code, r²SCAN single point with band energies (8 atoms, 108 k-points, bands at 4 k-points): 11 s on 4 vCPUs (AMD EPYC).", "Our DFT code, r²SCAN DFPT Γ-point phonons, permittivity and Born charges with their ground state (8 atoms, 105 k-points, further k-points of its own for the field's response): 35 s on 16 vCPUs (AMD EPYC).", "pydefect, finite-size charge corrections, 13 runs: 2 s each on 4 vCPUs, summing to 26 s.", "Its runs, timed or not, include those on the perfect crystal, and the semilocal search for the defect's structures."]}}